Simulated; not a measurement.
{"formula": "Cs2TeBr6", "space_group": "Fm-3m", "property": "an insulator's quasiparticle gap, as photoemission measures it", "method": {"name": "G₀W₀, starting from the crystal as relaxed in r²SCAN+rVV10", "program": "dft", "settings": {"start": "PBE"}, "as_run": ["G₀W₀ from PBE, by the DFT code, on the structure that r²SCAN+rVV10 relaxed in the DFT code, with the screening's full dependence on frequency and without spin–orbit coupling or phonons."], "by_quantity": ["band gap, least direct gap: G₀W₀ from PBE"], "in_general": "One step of many-body perturbation theory corrects a starting functional's band edges for screened exchange and correlation. Excitons, phonons and spin–orbit coupling, which usually lower absorption edges, are left out. Started from r²SCAN it averaged 0.1 eV above 24 simple solids' measured gaps, and started from HSE06 0.3, scattering by 0.2. From r²SCAN, shallow filled d levels left gaps too narrow, by 1.4 eV in CuCl and 0.5 in ZnO, probably partly because our basis is incomplete. The DFT code calculates the quasiparticle levels. Our own scripts extrapolate them in plane waves and k-points, interpolate the corrections onto the crystal's denser bands, and for heavy atoms may estimate spin–orbit coupling from its effect in r²SCAN.", "caveats": ["One step of GW depends on its start. From PBE it usually leaves gaps too narrow, most with shallow filled d levels, or where it more than doubles PBE's gap."]}, "notes": ["G₀W₀ from PBE, by the DFT code, on the structure that r²SCAN+rVV10 relaxed in the DFT code, with the screening's full dependence on frequency and without spin–orbit coupling or phonons."], "caution": "Some of these results are doubtful; see the notes after them.", "structure": {"cell": {"a": 10.866}, "sites": [["Cs", "8c", 0.25, 0.25, 0.25], ["Te", "4a", 0, 0, 0], ["Br", "24e", 0.2499, 0, 0]], "relaxed_in": "r²SCAN+rVV10", "starting_structure": "a measured one from the Crystallography Open Database"}, "values": {"band_gap_by_G₀W₀_from_PBE_in_eV": 3.26, "least_direct_gap_by_G₀W₀_from_PBE_in_eV": 3.59, "excess_of_the_least_direct_gap_over_the_band_gap_by_G₀W₀_from_PBE_in_eV": 0.32}, "notes_on_the_results": {"notes": ["Band gap by G₀W₀: 3.26 eV, indirect, from W to L. The least direct gap is 3.59 eV, at L.", "In PBE, G₀W₀'s two edge states lie 1.94 eV apart. With bare exact exchange in place of PBE's exchange and correlation they would lie 7.2 eV apart, so screening takes back 3.9 eV. The quasiparticles' weights Z are 0.76 at the top and 0.78 at the bottom.", "Convergence: 16 k-points, with the screening and the empty bands cut off at 100 eV, give an unconverged 3.15 eV. Extrapolating the mesh, from 8 and 16 points, changes that by +0.04 eV. Extrapolating the basis, by runs with harder PAW files and cutoffs of up to 260 eV on a coarser mesh, and by a remainder that is fitted to higher cutoffs in small cells, changes it by +0.08 eV. An edge lies between the mesh's points, where the correction is interpolated. The numerical error is about ±0.07 eV, mostly from the basis.", "Spin–orbit coupling narrows r²SCAN's gap by 0.09 eV."], "on_the_method": {"caveats": ["An edge lies between the mesh's points, where the correction is interpolated. The numerical error is about ±0.07 eV, mostly from the basis."], "uncertainty_of_the_calculation": {"band gap": "0.07 eV"}}}, "run_times": {"this_calculation": ["G₀W₀@PBE quasiparticle energies with their ground state, 5 runs (9 atoms): from 47 s (1 k-point, 766 bands, 100 eV screening cutoff) to 2.8 min (1 k-point, 1,612 bands, 165 eV screening cutoff) on 4 vCPUs (Intel Xeon), summing to 9.7 min.", "G₀W₀@PBE quasiparticle energies with their ground state (9 atoms, 1 k-point, 3,122 bands, 260 eV screening cutoff): 3.8 min on 16 vCPUs (Intel Xeon).", "r²SCAN+rVV10 single point with band energies (9 atoms, 3×3×3 k-mesh, bands at 1 k-point): 8 s on 4 vCPUs (Intel Xeon).", "r²SCAN single point, 2 runs (9 atoms): 4 s (3×3×3 k-mesh) and 6 s (5×5×5 k-mesh) on 4 vCPUs (Intel Xeon).", "r²SCAN single point with band energies, 2 runs (9 atoms, 3×3×3 k-mesh): 6 s (bands at 13 k-points) and 7 s (bands at 22 k-points) on 4 vCPUs (Intel Xeon).", "r²SCAN+SOC single point with band energies (9 atoms, 3×3×3 k-mesh, with a search for the band edges over many further k-points): 64 s on 16 vCPUs (Intel Xeon).", "Together these used 2.0 vCPU-hours."]}}